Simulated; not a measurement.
{"formula": "LaSc(BO3)2", "space_group": "R-3", "property": "point defect", "of": {"defect": "B vacancy"}, "method": {"name": "r²SCAN supercell at one k-point, searched from several starting structures in PBEsol, corrected for its size, and set against HSE06's band edges", "program": "VASP 6.6.1, with our DFT code for the band edges and the permittivity, and pydefect 0.10.1 for the correction", "known_error": "This sort of defect wasn't checked systematically, but donors' levels deeper than 0.1 eV were 0.4 eV from measured ones on average, and anion vacancies' 0.6 eV; formation energies were 0.5 eV off for Schottky and Frenkel pairs, nearly all in halides, and a like calculation of neutral oxygen vacancies was 0.8 eV off."}, "notes": ["Charges from +3 to −3 were calculated, in a supercell of 80 atoms whose images lie 10.0 Å apart. There, at one mean-value k-point, away from Γ, VASP relaxed 33 defect structures with PBEsol, and then, with r²SCAN, the best at each charge that the defect held. A relaxation stops, often at its first step in the second functional, once it is predicted to gain under 4 meV more in the first or 8 meV in the second, and that gain is counted. One that runs out of steps may have up to 50 meV left. The size correction (after Kumagai and Oba) uses a static permittivity of 14.9 to 18.1 by axis.", "Only the nearest neighbours are listed, so longer bonds may be left out.", "The remaining notes are on the crystal's structure and ground state.", "The gap in r²SCAN is typically 20 to 30% too narrow, by our tests."], "caution": "Some of these results are doubtful; see the notes after them.", "values": {"stable_charges": null, "transition_levels": null, "formation_energy_with_fermi_level_at_valence_band_top_eV": null, "formation_energy_with_fermi_level_in_mid_gap_eV": null}, "structure": {"cell": {"a": 4.978, "c": 16.524}, "sites": [["La", "3a", 0, 0, 0], ["Sc", "3b", 0, 0, 0.5], ["B", "6c", 0, 0, 0.2413], ["O", "18f", 0.0379, 0.4145, 0.9101]], "relaxed_in": "r²SCAN", "starting_structure": "a calculated one, made by putting other elements into a structure from the Materials Project or the Crystallography Open Database and relaxing it with the learned potential PET-OMat"}, "ground_state": {"method": "r²SCAN", "program": "our DFT code", "energy_above_hull_meV_per_atom": 16, "magnetic_order": "none"}, "notes_on_the_results": {"notes": ["The band edges are HSE06's, by our DFT code, 6.7 eV apart. Aligned by the mean electrostatic potential, HSE06's valence-band top lies 0.79 eV below r²SCAN's, and its conduction-band bottom 0.57 eV above r²SCAN's, whose gap is 5.30 eV with the supercell's settings. Unless it is said below, a deep level stays put while those edges move, so its depth changes by that edge's shift.", "The defect's levels aren't settled, since at a charge of +3 a run didn't finish or didn't settle.", "The study goes on without counting those runs of the defect, so none of the numbers below is settled. Started from the distortion around one of the defect's states, the perfect supercell falls by 0.19 eV in PBEsol, and each state's energy may hold a gain of that kind. As the Fermi level rises through the gap, the defect's charge goes from +3 to +2, then +1, then −1, then −3. (+3/+2) lies 0.28 eV above the valence-band top and 6.38 eV below the conduction-band bottom. (+2/+1) lies 1.33 eV above the valence-band top and 5.33 eV below the conduction-band bottom. (+1/−1) lies 2.14 eV above the valence-band top and 4.52 eV below the conduction-band bottom. It takes more than one electron at once (negative U), and there the charge 0 lies 0.25 eV higher. (−1/−3) lies 2.40 eV above the valence-band top and 4.25 eV below the conduction-band bottom. It takes more than one electron at once (negative U), and there the charge −2 lies 0.16 eV higher.", "At a charge of −3, its 3 nearest O (at first 1.38 Å away) move about 0.35 Å outwards. At a charge of −1, its 3 nearest O (at first 1.38 Å away) move by up to 0.4 Å outwards and 0.3 Å inwards, and two O have formed a bond of 1.49 Å. At a charge of +1, one O atom nearby moves 1.4 Å, into the empty site, and then has 2 O at 1.46 Å. At a charge of +2, with one unpaired electron and 92% of the atoms' spin on three O, one O atom nearby moves 1.4 Å, into the empty site, and then has 2 O at 1.36 Å. At a charge of +3, one O atom nearby moves 1.4 Å, into the empty site, and then has 2 O at 1.34 Å.", "Formation energy, not settled: 0.68 eV with the Fermi level in mid-gap (−0.03 eV at the valence-band top and −9.31 eV at the conduction-band bottom), under the conditions of growth that favour the defect most, with a chemical potential, counted from the element at 0 K, of −5.11 eV for B, in equilibrium with O₂ gas at 1000 K and 1 bar, solid LaBO₃ from the Materials Project, solid LaSc₃(BO₃)₄ from the Materials Project and solid Sc₂O₃ from the Materials Project. Under the conditions that favour it least, it costs 4.95 eV more. Where the energy is below zero, the defect would form until it had moved the Fermi level. These energies put the crystal 16 meV per atom above its competing phases of other formulas, which is within the functional's error, so it is taken as level with them, which narrows the chemical potentials' range or fixes them.", "At a charge of −1 the defect can capture an electron from the conduction-band bottom, which frees 4.09 eV. Its luminescence isn't settled, since its levels aren't, so these numbers are only for information. The atoms then move, by 5.2 amu^½ Å in mass-weighted distance, and give 3.61 eV to phonons, so the emission peaks at 0.48 eV. Of that relaxation, 0.31 eV is the correction for the cell's size, mostly for the ions' polarisation beyond it. The motion and its forces are only those within the cell. By the forces that set off that motion, the phonons' mean energy is 52 meV, and so the Huang–Rhys factor is 70. That makes the band 1.01 eV wide at half its height in the cold, and 1.16 eV at 300 K. The two states' parabolas cross 0.02 eV up, which is the classical barrier to capture without light. Any error in HSE06's gap passes into these energies. This capture is at the level (−1/−2), 2.57 eV above the valence-band top and 4.09 eV below the conduction-band bottom. That isn't among the levels above, since the state at a charge of −2 misses being stable by 0.16 eV where it comes nearest. In that state, with one unpaired electron and 82% of the atoms' spin on two O, its 3 nearest O (at first 1.38 Å away) move by 0.1 to 0.4 Å outwards.", "At a charge of +3 and +1 at least one starting structure didn't settle, or rearranged the whole cell, and is left out. At a charge of −1 or above, the vacancy's holes can bond the anions around it in many ways. So further starting structures brought those anions together, or moved one towards the empty site. The most promising new structures, if any, were also relaxed in r²SCAN, and count where it finds them clearly lower. A still lower one isn't ruled out. Much of the conduction-band bottom lies on La, whose 4f levels r²SCAN misplaces, so the defect's levels are less sure than usual. That near the valence-band top, and at so high a charge, (+3/+2) may not lie in the gap at all, given the error of the correction for the cell's size."]}, "run_times": {"this_property": ["Our DFT code, r²SCAN single point (10 atoms, 81 k-points): 7 s on 4 vCPUs (Intel Xeon Platinum 8124M).", "Our DFT code, HSE06 single point with band energies (10 atoms, 50 k-points, bands at 2 k-points): 21 s on 16 vCPUs (AMD EPYC).", "Our DFT code, r²SCAN single point with band energies (10 atoms, 196 k-points, bands at 4 k-points): 10 s on 4 vCPUs (Intel Xeon Platinum 8375C).", "Our DFT code, r²SCAN DFPT Γ-point phonons, permittivity and Born charges with their ground state (10 atoms, 81 k-points, further k-points of its own for the field's response): 21 s on 4 vCPUs (AMD EPYC 9R45).", "pydefect, finite-size charge corrections, 35 runs: 2 to 3 s each on 4 vCPUs, summing to 78 s.", "Its runs, timed or not, include those on the perfect crystal, and any on an element, but not those behind its hull of competing phases."]}}